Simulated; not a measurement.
{"material": "amorphous As₃₅Te₆₅", "nominal_atomic_percent": {"As": 35.0, "Te": 65.0}, "how_its_cells_were_made": "A learned potential (a NEP) cooled 6 melts of about 99 atoms (starting temperature 1200 K) at 0.7 K/ps, under 0.3 GPa, and another, PET-MAD, annealed them. VASP, in r²SCAN+rVV10 without spin, then relaxed each glass's atoms and volume at 0 K. The melts were cooled under a load, which was chosen to bring six trial glasses near their measured densities. So fast a quench leaves more disorder than a real glass has, and the composition may really crystallise or unmix.", "cell": "Number 4 of 6. One cell's values scatter about the glass's.", "atoms_in_the_cell": {"As": 34, "Te": 64}, "structure": {"method": "A learned potential's quench, last relaxed in r²SCAN+rVV10 by our DFT code.", "cubic_cell_side_angstrom": 14.843, "positions_angstrom": {"As": [[9.57, 3.71, 6.04], [1.41, 3.31, 6.63], [11.27, 1.5, 0.71], [9.13, 6.76, 12.22], [1.09, 4.24, 4.29], [1.04, 4.1, 13.21], [1.04, 12.34, 11.33], [8.77, 8.72, 9.47], [2.92, 4.95, 14.56], [7.54, 13.61, 4.01], [8.3, 1.13, 8.97], [8.08, 4.02, 0.11], [1.34, 5.64, 7.45], [4.38, 13.21, 6.08], [1.46, 8.67, 10.67], [12.26, 11.41, 5.21], [5.85, 13.23, 2.18], [7.25, 14.26, 0.42], [13.44, 14.82, 12.95], [1.33, 8.93, 8.18], [14.03, 5.86, 8.62], [13.21, 9.16, 5.66], [12.63, 12.77, 1.16], [10.38, 1.85, 10.14], [4.48, 0.42, 2.79], [1.6, 13.67, 1.02], [4.33, 2.92, 13.93], [3.37, 10.33, 8.59], [14.66, 10.93, 8.24], [7.19, 3.96, 6.75], [0.35, 6.41, 5.3], [1.78, 12.26, 8.93], [7.47, 3.45, 9.15], [13.2, 0.3, 1.78]], "Te": [[0.67, 1.72, 9.39], [1.18, 0.88, 11.98], [3.82, 10.1, 1.41], [7.46, 12.74, 11.56], [12.79, 5.21, 5.41], [7.67, 6.25, 3.63], [12.04, 14.74, 4.07], [0.05, 11.5, 5.63], [9.24, 14.39, 2.17], [8.93, 10.47, 3.04], [12.4, 13.52, 10.94], [14.31, 10.18, 11.4], [13.84, 9.2, 3.05], [13.38, 14.36, 8.37], [4.02, 3.23, 6.42], [3.45, 7.24, 13.27], [11.12, 13.35, 13.95], [11.33, 12.51, 7.41], [8.84, 3.26, 3.49], [3.5, 5.09, 3.57], [14.79, 12.11, 14.59], [3.54, 3.83, 10.53], [2.39, 11.92, 2.85], [7.28, 8.3, 13.39], [0.82, 2.48, 0.43], [10.19, 5.42, 14.19], [4.5, 6.98, 7.51], [11.45, 8.15, 8.41], [13.29, 3.4, 9.19], [6.23, 0.95, 4.71], [6.46, 4.02, 12.83], [7.82, 12.67, 7.9], [5.41, 2.57, 1.52], [7.39, 11.87, 14.22], [6.65, 8.92, 3.56], [14.19, 6.01, 14.03], [10.03, 10.45, 11.03], [4.95, 6.29, 10.45], [2.06, 14.28, 6.72], [7.21, 6.56, 7.1], [11.02, 7.41, 5.79], [0.41, 6.3, 10.92], [9.4, 1.52, 12.55], [14.39, 4.68, 1.71], [1.44, 0.64, 4.15], [6.71, 6.09, 1.01], [3.5, 13.78, 14.07], [13.94, 1.43, 5.45], [5.22, 13.25, 8.57], [6.28, 9.09, 10.92], [11.34, 8.29, 12.19], [4.71, 1.97, 8.84], [11.49, 3.6, 2.37], [6.74, 0.56, 11.85], [11.84, 7.64, 1.96], [3.28, 11.55, 12.45], [10.18, 9.56, 0.77], [9.52, 1.15, 6.59], [10.03, 4.41, 9.57], [12.3, 2.41, 13.21], [3.64, 10.67, 6.01], [7.85, 9.99, 7.33], [3.61, 7.58, 4.71], [1.86, 8.29, 0.5]]}}, "density": {"method": "The volume that VASP's r²SCAN+rVV10 gave after the learned potential's quench.", "known_error": "It was about 4% under the measured density in 32 chalcogenide glasses and films.", "g_per_cm3": 5.44}, "thermal_conductivity": {"method": "Calculated by the harmonic theory of Allen and Feldman, in r²SCAN+rVV10 without spin, by our plane-wave PAW DFT code. That relaxed the cell's atoms again at its volume, to 0.003 eV/Å, and found its force constants by perturbation theory, at 300 eV and Γ. They were interpolated to 4×4×4 wavevectors. The long-ranged forces of the Born charges are left out in this cell, where the filled and empty levels at that k-point, which may be a defect's, lie within 0.5 eV, and the levels there are smeared by 0.05 eV. A mode's diffusivity sums its couplings to the others by the heat flux, and we gave that sum's delta function a Gaussian's standard deviation of 0.28 meV, which is four spacings of the lower half of the modes. The modes have Bose–Einstein statistics, and the structure is frozen at every temperature. Anharmonicity, the long free paths of sound waves, any electrons' heat and a film's interfaces are left out.", "known_error": "It usually reads low, and it failed its check on changes. For about 35 chalcogenide glasses and films at room temperature, it gave a median of about 0.75 of the measured value, and 0.6 to 1.15 for eight in ten. Most bulk selenides read about 0.7, as did Ge₂Sb₂Te₅, the best-measured film, while one laboratory's films and two Te-rich glasses mostly read high. It followed the changes among bulk Ge–Ga–Se glasses, but among like tellurides it did worse than assuming none. Other temperatures are unchecked, and many such glasses soften or crystallise below 600 K.", "at_300_k_w_per_m_k": 0.128, "along_x_y_and_z_at_300_k_w_per_m_k": [0.117, 0.122, 0.145], "by_temperature_w_per_m_k": {"100 K": 0.122, "150 K": 0.126, "200 K": 0.127, "250 K": 0.128, "300 K": 0.128, "400 K": 0.129, "500 K": 0.129, "600 K": 0.129}}, "run_times": ["r²SCAN+rVV10 relaxation, perturbation theory and Allen–Feldman sums in our DFT code (98 atoms): 1,044 s on 16 vCPUs (AMD EPYC)."]}